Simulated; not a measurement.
{"formula": "RbBiMgSe3", "space_group": "P2_1/m", "property": "Bader charges", "method": {"name": "r²SCAN+rVV10, with Bader's analysis of the density", "program": "our DFT code", "known_error": "In our tests on over 100 crystals, our DFT code's and VASP's mean charges of an element differed by 0.01 e in the median, and by about 0.3 e at most, in perchlorates, where our DFT code's match a calculation with all the electrons."}, "notes": ["Sites are numbered by element in the order of the structure's list, and are given only where an element's atoms differ by 0.05 e or more.", "A Bader charge is not an oxidation state: in a salt it's usually smaller, and in an alloy it also counts how the atoms share the space.", "Our own script averages the atoms' charges, and gives any maximum of the density on a bond between two like atoms of a non-metal or metalloid to those atoms.", "The values leave out spin–orbit coupling.", "The remaining notes are on the crystal's structure and ground state.", "Without spin–orbit coupling, the gap in r²SCAN+rVV10 of a compound of Pb, Bi or Po can be far wider than the real one, as it is in PbTe and Bi₂Te₃.", "With spin–orbit coupling a gap in r²SCAN+rVV10 is usually too narrow, so it needn't be nearer the real one than the gap without."], "values": {"mean_charges_e": {"Rb": 0.82, "Bi": 1.15, "Mg": 1.64, "Se": -1.2}, "charges_of_unlike_sites_e": {"Se1": -1.15, "Se2": -0.88, "Se3": -1.56}, "mean_basin_volumes_Å3": {"Rb": 28.8, "Bi": 24.3, "Mg": 6.5, "Se": 41.0}}, "structure": {"cell": {"a": 9.398, "b": 4.282, "c": 9.947, "beta": 106.53}, "sites": [["Rb", "2e", 0.2004, 0.25, 0.2359], ["Bi", "2e", 0.6654, 0.25, 0.127], ["Mg", "2e", 0.0904, 0.25, 0.6103], ["Se", "2e", 0.1202, 0.25, 0.8731], ["Se", "2e", 0.545, 0.25, 0.8406], ["Se", "2e", 0.8077, 0.25, 0.4736]], "relaxed_in": "r²SCAN+rVV10", "starting_structure": "a calculated one from the Alexandria database"}, "ground_state": {"method": "r²SCAN+rVV10", "program": "our DFT code", "energy_above_hull_meV_per_atom": 34, "magnetic_order": "none"}, "notes_on_the_results": {"notes": ["The basins leave out 5% of the cell, where the density is under 0.001 electrons per bohr³."]}, "run_times": {"this_property": ["Our DFT code, r²SCAN+rVV10 single point with Bader charges (12 atoms, 100 k-points): 20 s on 16 vCPUs (Intel Xeon)."]}}